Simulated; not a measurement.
{"formula": "Cd(C4H3N2Cl)2(SCN)2", "space_group": "P-1", "property": "Seebeck coefficient against doping and temperature", "of": {"carriers": "electrons"}, "method": {"name": "Boltzmann equation at a constant relaxation time, on HSE06's bands with spin–orbit coupling, as our own script fitted them to its levels and r²SCAN's", "program": "The DFT code and BoltzTraP2 26.3.1", "known_error": "In our only tests with gaps over 1 eV in r²SCAN, on three oxides and TiCoSb, whose gaps reach 2.2 eV, it fell short of all 14 measured coefficients, typically by a third. Our checks add no k-points between the lines that a note describes, so a value can occasionally be off by several times what they show, above all where many bands cross near an edge, as in a supercell."}, "notes": ["Each mass is that of one parabolic band with as many electrons and the same conductivity or Seebeck coefficient.", "While one sign of carrier conducts, the coefficient depends on how the relaxation time changes with energy, and not on its length. The second set of values has scattering in proportion to the density of states, which in doped crystals missed measurements by more, nearly always falling short, and sometimes had the wrong sign.", "The highest power factor is sought among the dopings of 10¹⁷ to 10²¹ per cm³ that give the coefficient the carriers' own sign, and leave the Fermi level within 0.5 eV of the gap.", "Doping only moves the Fermi level in the static crystal's bands, which is crude at 10²¹ per cm³. Phonon drag and polarons are left out, and whether the crystal can be so doped or so heated isn't calculated.", "The remaining notes are on the crystal's structure and ground state.", "The gap in r²SCAN+rVV10 is typically 20 to 30% too narrow, by our tests."], "caution": "Some of these results are doubtful; see the notes after them.", "structure": {"cell": {"a": 5.637, "b": 6.65, "c": 11.056, "alpha": 77.33, "beta": 81.14, "gamma": 73.01}, "sites": [["Cd", "1a", 0, 0, 0], ["C", "2i", 0.0388, 0.5843, 0.2246], ["C", "2i", 0.1152, 0.4401, 0.3325], ["C", "2i", 0.3053, 0.7703, 0.2501], ["C", "2i", 0.3727, 0.6264, 0.3586], ["C", "2i", 0.406, 0.2247, 0.066], ["N", "2i", 0.1356, 0.75, 0.1848], ["N", "2i", 0.2438, 0.2086, 0.0167], ["N", "2i", 0.2756, 0.4604, 0.4006], ["H", "2i", 0.0957, 0.4337, 0.8299], ["H", "2i", 0.3858, 0.9037, 0.2163], ["H", "2i", 0.5052, 0.6459, 0.4138], ["S", "2i", 0.3717, 0.7559, 0.8627], ["Cl", "2i", -0.0048, 0.2205, 0.3795]], "relaxed_in": "r²SCAN+rVV10", "starting_structure": "a measured one from the Crystallography Open Database"}, "values": {"net_doping_per_cm3": [1e+18, 1e+19, 1e+20, 1e+21], "seebeck_coefficient_microvolt_per_K": {"300 K": [-634, -436, -240, -68], "600 K": [-705, -506, -309, -122], "900 K": [-742, -544, -346, -152]}, "seebeck_coefficient_with_scattering_by_density_of_states_microvolt_per_K": {"300 K": [-607, -409, -215, -55], "600 K": [-676, -478, -281, -92], "900 K": [-713, -514, -316, -121]}, "seebeck_coefficient_by_axis_microvolt_per_K": {"best conducting": {"300 K": [-639, -441, -244, -74], "600 K": [-710, -511, -314, -125], "900 K": [-745, -546, -348, -152]}, "second": {"300 K": [-620, -422, -224, -36], "600 K": [-682, -484, -286, -102], "900 K": [-729, -530, -333, -148]}, "third": {"300 K": [-620, -422, -235, -81], "600 K": [-716, -518, -322, -136], "900 K": [-752, -554, -356, -159]}}, "conductivity_over_relaxation_time_1e18_per_ohm_m_s": {"300 K": [0.0093, 0.093, 0.91, 7.3], "600 K": [0.0077, 0.076, 0.75, 6.4], "900 K": [0.0063, 0.063, 0.62, 5.5]}, "conductivity_over_relaxation_time_by_axis_1e18_per_ohm_m_s": {"best conducting": {"300 K": [0.021, 0.21, 2.1, 18], "600 K": [0.018, 0.18, 1.8, 16], "900 K": [0.015, 0.15, 1.5, 13]}, "second": {"300 K": [0.006, 0.06, 0.57, 3.4], "600 K": [0.0042, 0.042, 0.4, 2.9], "900 K": [0.0032, 0.032, 0.31, 2.5]}, "third": {"300 K": [0.00071, 0.007, 0.065, 0.6], "600 K": [0.00059, 0.0058, 0.058, 0.53], "900 K": [0.00051, 0.0051, 0.05, 0.46]}}, "fermi_level_above_the_conduction_band_bottom_eV": {"300 K": [-0.13, -0.07, -0.01, 0.1], "600 K": [-0.32, -0.2, -0.07, 0.08], "900 K": [-0.52, -0.34, -0.16, 0.05]}, "conductivity_mass_in_electron_masses": {"300 K": [3.0, 3.0, 3.1, 3.8], "600 K": [3.7, 3.7, 3.7, 4.4], "900 K": [4.5, 4.5, 4.5, 5.2]}, "seebeck_mass_in_electron_masses": {"300 K": [3.0, 3.0, 2.9, 2.3], "600 K": [2.6, 2.6, 2.5, 2.3], "900 K": [2.3, 2.3, 2.3, 2.1]}, "highest_power_factor_over_relaxation_time_1e10_W_per_m_K2_s": {"300 K": 6.0, "600 K": 11, "900 K": 13}, "doping_at_that_power_factor_per_cm3": {"300 K": 2e+20, "600 K": 5e+20, "900 K": 7e+20}, "seebeck_coefficient_at_that_power_factor_microvolt_per_K": {"300 K": -168, "600 K": -175, "900 K": -183}, "gap_of_these_bands_eV": 3.49}, "ground_state": {"method": "r²SCAN+rVV10", "program": "dft", "energy_above_hull_meV_per_atom": 349, "magnetic_order": "none"}, "notes_on_the_results": {"notes": ["The bands are r²SCAN's, corrected by a fit to HSE06's own levels at 37 k-points. Near the edges the fit misses a point that is left out of it by about 5 meV, on average.", "The bands have a gap of 3.49 eV, against a gap of 2.61 eV in r²SCAN with spin–orbit coupling.", "Within 0.3 eV of their bottom, the conduction bands have minima at the zone-boundary point k = (0.5, 0, 0) (one valley) and at the zone-boundary point k = (0.5, 0, 0.5) (one valley, 0.20 eV higher). Here k is in the reciprocal axes of the conventional cell. Valleys with a barrier of under 15 meV between them count as one. Where two bands cross, the interpolation can make the crossing look like a valley.", "The sums count the calculated bands' states within 1.2 eV of the band edges, with BoltzTraP2's limit on the Fermi function's argument (fd._FD_XMAX) set to 60. For the second set, our script finds the mean squared velocity at each energy in bins of 0.005 meV, on up to eight randomly shifted k-meshes.", "BoltzTraP2 interpolated the bands from 501 k-points that symmetry leaves distinct, and misses further points near the edges by about 1 meV. The crystal's lattice planes lie up to 10.7 Å apart, so each k-point near a band edge was put on a line of 12 across the zone, at right angles to those planes. As a check, the sums were repeated with lines of half as many, and with a Fourier series that is smoother from one line to the next, each time with other random shifts. That changes the given tables of Seebeck coefficients and conductivities by 1% or less, with a coefficient's size taken as at least 86 μV/K and at most 500.", "The values without an axis are for grains of all orientations side by side. In so low a symmetry the axes are the conductivity's principal ones, which are found anew at each doping and temperature. It can conduct under 5% as well along the third as it does at best, so the coefficient there is of little use.", "The remaining notes are on the crystal's structure and ground state.", "Its volume ends 5% smaller than in the measured structure from which it began. The calculation leaves out thermal and zero-point expansion."]}, "run_times": {"this_property": ["r²SCAN single point (27 atoms, 24 k-points): 11 s on 4 vCPUs (AMD EPYC).", "r²SCAN single point (27 atoms, 120 k-points): 18 s on 16 vCPUs (AMD EPYC).", "r²SCAN single point with band energies, 2 runs (27 atoms, 24 k-points): 9 s (bands at 51 k-points) and 12 s (bands at 107 k-points) on 16 vCPUs (AMD EPYC).", "r²SCAN+SOC single point with band energies, 5 runs (27 atoms, 24 k-points): from 17 s (bands at 7 k-points) to 47 s (bands at 83 k-points) on 16 vCPUs (AMD EPYC), summing to 2.9 min.", "Gaussian-process model of a hybrid's correction to the bands, 3 runs: 1 to 2 s each on 4 vCPUs (Intel Xeon), summing to 4 s.", "HSE06+SOC single point with band energies, 2 runs (27 atoms, 12 k-points, light settings): 1.7 min (bands at 12 k-points) and 2.5 min (bands at 18 k-points) on 16 vCPUs (AMD EPYC).", "r²SCAN+SOC single point with band energies, 3 runs (27 atoms, 24 k-points, bands at 101 k-points): 98 s to 4.3 min each on 16 vCPUs (Intel Xeon), summing to 7.8 min.", "BoltzTraP2, band interpolation and Boltzmann transport, 3 runs (27 atoms, 10 bands): from 7 s (252 irreducible k-points) to 8 s (501 irreducible k-points) on 4 vCPUs (AMD EPYC), summing to 23 s.", "BoltzTraP2, band interpolation and search for valleys (27 atoms, 10 bands, 204 irreducible k-points): 1 s on 4 vCPUs (AMD EPYC).", "Together these used 4.2 vCPU-hours."]}}